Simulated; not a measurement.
{"formula": "K2CdNp3O12", "space_group": "P-1", "property": "Bader charges", "method": {"name": "r²SCAN+U (U = 1 eV on Np), with Bader's analysis of the density", "program": "our DFT code", "known_error": "In our tests on over 100 crystals, our DFT code's and VASP's mean charges of an element differed by 0.01 e in the median, and by about 0.3 e at most, in perchlorates, where our DFT code's match a calculation with all the electrons."}, "notes": ["Sites are numbered by element in the order of the structure's list, and are given only where an element's atoms differ by 0.05 e or more.", "A Bader charge is not an oxidation state: in a salt it's usually smaller, and in an alloy it also counts how the atoms share the space.", "Our own script averages the atoms' charges, and gives any maximum of the density on a bond between two like atoms of a non-metal or metalloid to those atoms.", "The values leave out spin–orbit coupling.", "The remaining notes are on the crystal's structure and ground state.", "The ground state's moments on neptunium are the spins alone, without the orbital moments that spin–orbit coupling brings. The real moments on neptunium, and their order, may be quite different, or they may vanish.", "With spin–orbit coupling a gap in r²SCAN+U is usually too narrow, so it needn't be nearer the real one than the gap without.", "r²SCAN+U can choose the wrong magnetic order, or give one to a crystal that really has none.", "With a U, an order of the f orbitals can distort a crystal far more than it really does."], "caution": "The crystal's structure or ground state is in some doubt; see the notes after the results.", "values": {"mean_charges_e": {"K": 0.92, "Cd": 1.43, "Np": 2.93, "O": -1.01}, "charges_of_unlike_sites_e": {"Np1": 2.97, "Np2": 2.97, "Np3": 2.86, "O1": -1.02, "O2": -0.94, "O3": -0.95, "O4": -1.02, "O5": -1.08, "O6": -1.02}, "mean_basin_volumes_Å3": {"K": 22.1, "Cd": 14.4, "Np": 13.8, "O": 16.7}}, "structure": {"cell": {"a": 7.569, "b": 7.675, "c": 7.732, "alpha": 62.69, "beta": 63.36, "gamma": 63.35}, "sites": [["K", "2i", 0.4664, 0.6744, 0.695], ["Cd", "1a", 0, 0, 0], ["Np", "1b", 0, 0, 0.5], ["Np", "1c", 0, 0.5, 0], ["Np", "1d", 0.5, 0, 0], ["O", "2i", 0.0687, 0.6718, 0.7082], ["O", "2i", 0.082, 0.0556, 0.6583], ["O", "2i", 0.089, 0.6581, 0.0515], ["O", "2i", 0.2899, 0.9238, 0.3346], ["O", "2i", 0.3221, 0.3023, 0.9302], ["O", "2i", 0.341, 0.9318, 0.9229]], "relaxed_in": "r²SCAN+U (U = 1 eV on Np)", "starting_structure": "a calculated one from the Alexandria database"}, "ground_state": {"method": "r²SCAN+U", "program": "our DFT code", "energy_above_hull_meV_per_atom": 100, "magnetic_order": "ferromagnetic", "kind_of_order_is_decided_in_this_method": false}, "notes_on_the_results": {"notes": ["The basins leave out 11% of the cell, where the density is under 0.001 electrons per bohr³.", "The remaining notes are on the crystal's structure and ground state.", "The crystal's relaxation moved far from the starting structure.", "The crystal's relaxation began in space group R-3m with 18 atoms in the primitive cell, and didn't keep that symmetry.", "The magnetic order is undecided, since the lowest states are too close to rank with confidence. The spins lie 7.6 Å or more apart and hardly couple, so they would be paramagnetic at all but the lowest temperatures."]}, "run_times": {"this_property": ["Our DFT code, r²SCAN+U single point with Bader charges (18 atoms, 144 k-points, spin-polarised): 80 s on 16 vCPUs (Intel Xeon)."]}}